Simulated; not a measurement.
{"material": "amorphous In₈₄Si₁₀Sn₆ oxide", "nominal_atomic_percent": {"In": 32.56, "O": 61.24, "Si": 3.88, "Sn": 2.33}, "how_its_cells_were_made": "The learned potential PET-MAD-S 1.6 cooled 6 melts of about 98 atoms (starting temperature 3100 to 3600 K) at 73 to 200 K/ps, with its pressure corrected to DFT's, to 45% of their starting temperature, and then to 300 K in a few ps. VASP, in r²SCAN+rVV10 without spin, then relaxed each glass's atoms and volume at 0 K. Springs kept the hot anions from pairing. So fast a quench leaves more disorder than a real glass has, and the composition may really crystallise or unmix.", "cell": "Number 1 of 6. One cell's values scatter about the glass's.", "atoms_in_the_cell": {"In": 32, "O": 60, "Si": 4, "Sn": 2}, "structure": {"method": "A learned potential's quench, last relaxed in r²SCAN+rVV10 by our DFT code.", "cubic_cell_side_angstrom": 10.876, "positions_angstrom": {"In": [[8.39, 0.37, 0.48], [5.66, 3.57, 10.18], [2.92, 10.6, 5.95], [8.63, 3.11, 6.2], [2.13, 7.59, 5.19], [8.07, 5.84, 1.38], [4.84, 0.59, 0.99], [1.8, 6.06, 2.22], [9.83, 5.91, 4.32], [2.43, 8.42, 0.43], [8.81, 3.0, 9.59], [10.16, 8.68, 1.74], [1.91, 10.63, 2.89], [8.18, 8.28, 9.9], [6.51, 5.69, 4.69], [7.05, 2.98, 2.77], [2.68, 5.55, 9.43], [9.0, 0.08, 6.88], [4.44, 8.35, 3.06], [9.32, 0.61, 3.48], [4.86, 5.44, 1.94], [0.78, 4.59, 7.08], [10.5, 3.28, 1.89], [3.19, 9.94, 8.75], [6.09, 0.62, 4.84], [3.46, 2.53, 7.46], [3.63, 3.14, 4.33], [0.12, 8.02, 7.44], [7.87, 5.83, 7.88], [10.48, 5.77, 9.99], [5.23, 7.02, 9.94], [6.01, 8.49, 6.6]], "O": [[4.37, 5.77, 8.19], [2.48, 0.75, 7.73], [7.29, 4.67, 6.31], [10.15, 4.43, 5.69], [9.32, 7.23, 8.47], [2.44, 5.84, 6.3], [9.48, 4.28, 0.35], [7.02, 1.81, 10.47], [8.19, 9.89, 2.22], [4.02, 2.46, 0.49], [7.74, 1.93, 4.63], [3.05, 4.22, 2.31], [3.51, 9.97, 1.61], [8.15, 4.85, 3.36], [1.27, 0.44, 4.84], [3.41, 8.01, 9.55], [1.32, 2.85, 0.8], [2.85, 1.73, 2.74], [3.0, 9.34, 4.25], [4.1, 7.3, 1.25], [4.93, 6.69, 5.81], [1.5, 6.21, 0.16], [6.22, 7.08, 3.08], [8.77, 1.94, 1.88], [9.82, 9.58, 10.72], [6.62, 7.55, 8.4], [7.6, 10.25, 9.63], [5.9, 9.46, 4.34], [5.93, 1.16, 2.66], [9.84, 4.38, 8.38], [7.59, 7.48, 5.54], [0.07, 7.3, 5.45], [7.3, 4.57, 9.4], [10.69, 2.27, 3.76], [5.26, 2.35, 8.47], [4.86, 10.75, 9.89], [10.3, 1.67, 6.24], [1.77, 2.97, 5.57], [6.53, 4.32, 1.21], [5.39, 4.15, 3.66], [10.34, 10.02, 8.17], [6.87, 10.65, 6.87], [6.87, 7.26, 0.29], [0.94, 6.33, 8.43], [4.26, 1.4, 5.41], [8.13, 1.83, 7.89], [0.12, 5.1, 2.81], [10.09, 1.13, 10.04], [4.38, 5.16, 10.68], [1.4, 10.04, 10.04], [4.48, 9.72, 7.1], [8.83, 10.07, 4.93], [10.83, 10.62, 2.3], [2.13, 3.78, 8.45], [9.5, 7.07, 0.42], [4.28, 4.05, 6.17], [9.09, 7.44, 3.06], [3.18, 6.63, 3.65], [1.27, 8.2, 2.13], [1.91, 8.88, 6.89]], "Si": [[0.61, 1.9, 5.13], [10.73, 10.53, 9.71], [2.75, 2.8, 1.48], [4.02, 5.59, 6.62]], "Sn": [[6.38, 0.7, 8.72], [7.7, 8.63, 3.85]]}}, "density": {"method": "The volume that VASP's r²SCAN+rVV10 gave after the learned potential's quench.", "known_error": "It was 4% from the measured density (root mean square) in 45 oxide glasses and dense films.", "g_per_cm3": 6.43}, "thermal_conductivity": {"method": "Calculated by the harmonic theory of Allen and Feldman, in r²SCAN+rVV10 without spin, by our plane-wave PAW DFT code. That relaxed the cell's atoms again at its volume, to 0.003 eV/Å, and found its force constants by perturbation theory, at 500 eV and Γ. They were interpolated to 4×4×4 wavevectors, with the long-ranged forces of the Born charges. A mode's diffusivity sums its couplings to the others by the heat flux, and we gave that sum's delta function a Gaussian's standard deviation of 1.1 meV, which is four spacings of the lower half of the modes. The modes have Bose–Einstein statistics, and the structure is frozen at every temperature. Anharmonicity, the long free paths of sound waves, any electrons' heat and a film's interfaces are left out.", "known_error": "It usually reads low, and it failed its check on films. For about 55 bulk oxide glasses at room temperature, it gave a median 0.8 of the measured value, and 0.65 to 1.1 for eight in ten. About a quarter of those were measured as diffusivities, which we multiplied by our own heat capacities. For 19 oxide and nitride films the median was 0.8 too, but that range was 0.5 to 1.6, and it predicted the changes between one laboratory's films no better than assuming none. In–Zn and In–Ga–Zn oxides read 0.45 to 0.75, and no oxide of Hf or Zr could be checked. Other temperatures are nearly unchecked, and the cold values can be much lower still, as Si₃N₄'s was at 100 K.", "at_300_k_w_per_m_k": 0.717, "along_x_y_and_z_at_300_k_w_per_m_k": [0.71, 0.71, 0.729], "by_temperature_w_per_m_k": {"100 K": 0.413, "150 K": 0.536, "200 K": 0.62, "250 K": 0.677, "300 K": 0.717, "400 K": 0.764, "500 K": 0.79, "600 K": 0.805}}, "dielectric_response": {"method": "Perturbation theory in r²SCAN+rVV10 by our DFT code, on a shifted 2×2×2 mesh, with the ions' part from the harmonic modes at Γ. One soft mode can dominate that part in a cell.", "known_error": "These weren't themselves checked against measurements. In 356 oxide cells both constants were a median 2% above those of a method in VASP, whose static constant erred by about 25% against measured oxides. That one was 1.6 to 1.8 times too high for five of nine films with much La or Zr, and only 0.4 to 0.6 of the four highest measured constants, those of Nb₂O₅, SrTa₂O₆, LaLuO₃ and a bismuth borate.", "electronic_dielectric_constant": 4.16, "static_dielectric_constant": 13.9, "mean_born_charges_e": {"In": 3.26, "O": -2.09, "Si": 3.31, "Sn": 4.02}}, "notes_on_the_results": {"remarks": ["1 of the 6 melts showed Bragg peaks at first, and ended amorphous only when cooled again, faster."]}, "run_times": ["r²SCAN+rVV10 relaxation, perturbation theory with a field and Allen–Feldman sums in our DFT code (98 atoms): 685 s on 16 vCPUs (AMD EPYC)."]}